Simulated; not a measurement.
{"film": "amorphous As₂Se₃", "guest": "Zr", "charge": "0", "method": "Plane-wave PAW DFT in our DFT code, at Γ, in fixed periodic cells with one added atom of the guest. Many starts were proposed by a learned potential, and r²SCAN found every structure here, with a cutoff of 330 eV, coarse grids and a held total spin. Energies are single points at those structures, with a free spin and the program's search for lower electronic states, in r²SCAN, r²SCAN+rVV10 and PBEsol at 570 eV, and in HSE06 and DD-PBE0 at 510 eV. (The cutoffs are smooth, and the program's warnings quote their upper ends, 10% higher.) Another method may prefer another site, spin or path than r²SCAN's. DD-PBE0 is PBE0 with 1/ε∞ of exact exchange, here 0.13. A full shell with a wide gap was tested for a magnetic state only in r²SCAN. There is no spin–orbit coupling, and no thermal or zero-point term. A cell's highest filled and lowest empty Kohn–Sham levels are given where they lie at the guest, shifted for its images, which can put them outside the gap.", "cells": "The film is modelled by 6 periodic cells, with no surface, which were chosen from 10 for a low energy and a wide gap. First a learned NEP potential quenched them from the melt at a median rate of about 0.5 K/ps under 0.3 GPa, and the learned PET-MAD-S 1.6 annealed those. r²SCAN, in an earlier build of our DFT code, then aged each by keeping whichever of over 100 local disturbances lowered it, and r²SCAN+rVV10 relaxed it to zero stress. This record uses 2 of them.", "check_against_measurements": "This film and charge haven't been checked. In the method's main check, which it missed, singly charged ions' barriers in SiO₂ and As₂Se₃ were about a quarter too low. Six looser comparisons were from 56% too low to 31% too high, and four disputed or doubtful measurements were missed by factors of 2 to 9.", "known_errors": "Cells' barriers scatter by a median 21% of their mean. A missed chain leaves a barrier too high, and a missed site too low. Searched twice as hard from another seed, 11 barriers under 2.8 eV moved by a mean of 7% (37% at worst). Higher ones are usually too high: 11 moved by a mean of 12% (39% at worst), mostly downwards. The RPA, at r²SCAN's structures, differed from 113 full shells' barriers by a mean of 4%, and VASP's r²SCAN from 14 barriers by 1%. In cells four times as large, 9 barriers at charge +1 moved by a mean of 1.4%, and 3 other saddles weren't found again. Real films have rarer and deeper traps, and other defects, than a few small cells do.", "film_alone": {"atoms_in_a_cell": {"As": 42, "Se": 63}, "density_g_per_cm3": 4.47, "r²SCAN_permittivity_at_Γ_as_a_median_of_three_cells": {"static": 10.57, "optical": 7.47}, "gap_at_Γ_eV": {"r²SCAN": 1.52, "r²SCAN+rVV10": 1.5, "PBEsol": 1.23, "HSE06": 2.0, "DD-PBE0": 2.0}, "flaws_summed_over_these_cells": {"As with 4 bonds": 1, "Se with 3 bonds": 2, "Se with 1 bonds": 1}}, "definitions": "A cell's barrier is the highest top on the lowest chain of hops found that takes the guest from its lowest site to a site at least 10 Å away, and counts from the lowest site. The search, in r²SCAN, pulled the guest from the low sites in many directions, ran elastic bands between some of them, converged the saddles that mattered, and relaxed to both sides of each. The other methods were run only at the first site and r²SCAN's one or two highest tops, so they can miss their own highest. It's that atom's own barrier, with no field and no other defect. The charge is the whole cell's, and the barrier has no correction for its images. The film's strain energy is that of its atoms as they stand, with the guest taken away, over the untouched film. Its lasting change compares the last site with the first, each emptied and relaxed. Two of the film's atoms count as bonded up to 0.33 Å over their covalent radii's sum, unless both are Si, Ge, B or P and they share two or more N, O or C neighbours. A bond is listed as broken or made only if their distance also changes by over 0.5 Å, and a metal's contacts with metals, Si or Ge aren't listed.", "this_charge's_mean_energy_over_the_stablest_at_mid-gap_eV": {"r²SCAN": 0.0, "HSE06": 0.0}, "mean_barrier_eV": {"r²SCAN": 2.44, "r²SCAN+rVV10": 2.44, "PBEsol": 2.19, "HSE06": 2.6, "DD-PBE0": 2.38}, "methods_spread_percent_of_r²SCAN's": 17, "methods_agree_on_the_cells'_order": false, "rates": {"about": "log₁₀ of the rate a second of such a move, from each method's mean barrier, with an assumed prefactor of 10¹³ a second, no field, and the film and the charge unchanged. An error of 0.2 eV is 1.5 powers of ten at 400 °C.", "100 °C": {"r²SCAN": -20.0, "r²SCAN+rVV10": -20.0, "PBEsol": -16.6, "HSE06": -22.1, "DD-PBE0": -19.1, "r²SCAN's_slowest_and_fastest_cells": [-23.9, -15.9]}, "400 °C": {"r²SCAN": -5.3, "r²SCAN+rVV10": -5.3, "PBEsol": -3.4, "HSE06": -6.5, "DD-PBE0": -4.8, "r²SCAN's_slowest_and_fastest_cells": [-7.5, -3.0]}}, "by_cell": {"cell 1": {"search": "408 pulls (146 of them drawing together atoms of the film that had lost a bond) and 14 bands met 325 sites and 19 converged saddles, in 28,359 force calls, of which the last 3,755 gained little or nothing. It had gone on from a lower site that was found after it first ended.", "barrier_eV": {"r²SCAN": 2.73, "r²SCAN+rVV10": 2.73, "PBEsol": 2.17, "HSE06": 2.84, "DD-PBE0": 2.57}, "r²SCAN": {"lowest_site": {"film's_bonds_changed": {"broken": {"As–Se": 14, "Se–Se": 2}, "made": {"As–Se": 13}}, "neighbours_Å": "Se 2.60, Se 2.63, Se 2.71, Se 2.72, Se 2.74, Se 3.01, As 3.15", "guest's_Bader_charge_e": 1.96, "cell's_moment_μB": 0, "film's_strain_energy_eV": 3.57, "atoms_within_3.6_Å_of_the_guest_xyz": "Se -2.50 0.45 0.54; Se -0.14 -1.88 -1.83; Se 2.43 1.19 -0.15; Se 0.47 0.31 2.66; Se -0.39 1.52 -2.25; Se 0.50 -2.58 1.47; As -0.24 2.99 0.98; As -1.86 -0.21 2.76; As -1.52 -0.42 -3.07"}, "highest_top": {"distance_from_the_lowest_site_Å": 9.2, "film's_bonds_changed_since_then": {"broken": {"As–Se": 17, "Se–Se": 2}, "made": {"As–Se": 16, "Se–Se": 2}}, "neighbours_Å": "Se 2.59, Se 2.64, Se 2.69, Se 2.80, As 2.87, Se 3.08", "guest's_Bader_charge_e": 1.95, "cell's_moment_μB": 0, "film's_strain_energy_eV": 4.08, "atoms_within_3.6_Å_of_the_guest_xyz": "Se -2.44 0.81 0.26; Se 0.59 1.79 1.86; Se -0.91 -2.04 -1.49; Se 2.74 -0.53 -0.06; As 1.49 -2.07 1.32; Se -0.98 1.50 -2.51; As -3.05 -1.37 -0.60; As 2.81 1.92 0.99; Se 1.77 -0.29 -3.10"}, "hops": [{"top_eV": 2.06, "neighbours_at_the_top_Å": "Se 2.54, Se 2.58, Se 2.67, Se 2.72, Se 2.82", "next_site_eV": 0.69, "neighbours_there_Å": "Se 2.62, Se 2.64, Se 2.65, Se 2.66, As 2.98, Se 3.02, Se 3.16", "guest_moves_Å": 3.7, "film's_largest_move_Å": 2.4, "lesser_sites_passed": 10}, {"top_eV": 2.51, "neighbours_at_the_top_Å": "Se 2.42, Se 2.55, Se 2.65, Se 2.87, Se 2.92, As 3.00", "next_site_eV": 0.86, "neighbours_there_Å": "Se 2.73, Se 2.73, Se 2.76, Se 2.79, Se 2.88, Se 2.90, Se 2.92, Se 3.05, As 3.21", "guest_moves_Å": 6.3, "film's_largest_move_Å": 2.5, "lesser_sites_passed": 13}, {"top_eV": 2.43, "top_is": "the highest point of a pull or a band, as no saddle converged", "neighbours_at_the_top_Å": "Se 2.59, Se 2.60, Se 2.75, Se 2.79, Se 2.83, Se 3.12", "next_site_eV": 0.53, "neighbours_there_Å": "Se 2.62, Se 2.63, Se 2.76, Se 2.81, Se 2.82, Se 2.84, Se 2.93, As 3.11", "guest_moves_Å": 0.5, "film's_largest_move_Å": 1.4}, {"top_eV": 2.67, "top_is": "the highest point of a pull or a band, as no saddle converged", "neighbours_at_the_top_Å": "Se 2.52, Se 2.72, Se 2.83, Se 2.85, Se 2.88, Se 2.90, Se 2.95, As 3.21, As 3.30", "next_site_eV": 0.67, "neighbours_there_Å": "Se 2.60, Se 2.67, Se 2.68, Se 2.68, Se 2.84, Se 2.90, Se 2.93", "guest_moves_Å": 1.5, "film's_largest_move_Å": 2.6, "lesser_sites_passed": 1}, {"top_eV": 2.57, "top_is": "the highest point of a pull or a band, as no saddle converged", "neighbours_at_the_top_Å": "Se 2.66, Se 2.69, Se 2.73, Se 2.86, Se 2.90, Se 2.91, Se 2.95, Se 3.03, As 3.16", "next_site_eV": 0.98, "neighbours_there_Å": "Se 2.66, Se 2.69, Se 2.73, Se 2.82, Se 2.83, Se 2.93, Se 3.15, Se 3.18, As 3.27", "guest_moves_Å": 1.8, "film's_largest_move_Å": 2.3, "lesser_sites_passed": 4}, {"top_eV": 2.73, "top_is": "the highest point of a pull or a band, as no saddle converged", "neighbours_at_the_top_Å": "Se 2.59, Se 2.64, Se 2.69, Se 2.80, As 2.87, Se 3.08", "next_site_eV": 2.0, "neighbours_there_Å": "Se 2.56, Se 2.67, As 2.80, Se 2.80, Se 2.83, Se 2.84, As 2.96", "guest_moves_Å": 4.5, "film's_largest_move_Å": 1.9, "lesser_sites_passed": 4}], "film's_bonds_changed_at_the_end": {"broken": {"As–Se": 16, "Se–Se": 2}, "made": {"As–Se": 15, "Se–Se": 3}}, "lasting_change_in_the_film_eV": 0.03}}, "cell 2": {"search": "404 pulls (175 of them drawing together atoms of the film that had lost a bond) and 28 bands met 368 sites and 33 converged saddles, in 33,083 force calls, of which the last 1,899 gained little or nothing.", "barrier_eV": {"r²SCAN": 2.14, "r²SCAN+rVV10": 2.15, "PBEsol": 2.22, "HSE06": 2.37, "DD-PBE0": 2.19}, "r²SCAN": {"lowest_site": {"film's_bonds_changed": {"broken": {"As–Se": 9, "Se–Se": 1}, "made": {"As–Se": 8, "As–As": 1}}, "neighbours_Å": "Se 2.63, Se 2.67, Se 2.69, Se 2.77, Se 2.87, Se 2.93, Se 3.00", "guest's_Bader_charge_e": 1.97, "cell's_moment_μB": 0, "film's_strain_energy_eV": 2.97, "atoms_within_3.6_Å_of_the_guest_xyz": "Se -2.44 -0.73 0.65; Se 0.56 2.57 -0.50; Se 2.66 -0.31 0.28; Se 0.46 -2.02 -1.84; Se -1.44 0.58 -2.42; Se 0.32 -2.31 1.78; Se -0.02 1.67 2.49"}, "highest_top": {"distance_from_the_lowest_site_Å": 5.6, "film's_bonds_changed_since_then": {"broken": {"As–Se": 6}, "made": {"As–Se": 7}}, "neighbours_Å": "Se 2.52, Se 2.54, Se 2.74, As 2.84, Se 3.02, As 3.18, Se 3.30", "guest's_Bader_charge_e": 1.89, "cell's_moment_μB": 0, "film's_strain_energy_eV": 3.75, "atoms_within_3.6_Å_of_the_guest_xyz": "Se 1.25 -0.52 -2.13; Se 0.51 -2.21 1.13; Se -2.51 0.08 1.08; As 0.88 2.70 -0.20; Se -1.86 -1.18 -2.07; As 0.88 0.57 3.01; Se 2.91 1.52 0.36; As -1.54 -1.90 2.37"}, "hops": [{"top_eV": 1.67, "neighbours_at_the_top_Å": "Se 2.63, Se 2.64, Se 2.65, Se 2.76, Se 2.79, Se 2.89", "next_site_eV": 0.8, "neighbours_there_Å": "Se 2.68, Se 2.70, Se 2.73, Se 2.79, Se 2.80, Se 2.85, Se 2.98", "guest_moves_Å": 3.0, "film's_largest_move_Å": 2.0, "lesser_sites_passed": 4}, {"top_eV": 1.81, "neighbours_at_the_top_Å": "Se 2.67, Se 2.72, Se 2.76, Se 2.80, Se 2.83, Se 2.84, Se 2.91", "next_site_eV": 0.93, "neighbours_there_Å": "Se 2.59, Se 2.63, Se 2.63, Se 2.71, Se 2.84, Se 2.91", "guest_moves_Å": 1.2, "film's_largest_move_Å": 2.1, "lesser_sites_passed": 4}, {"top_eV": 2.14, "neighbours_at_the_top_Å": "Se 2.52, Se 2.54, Se 2.74, As 2.84, Se 3.02, As 3.18, Se 3.30", "next_site_eV": 0.6, "neighbours_there_Å": "Se 2.62, Se 2.62, Se 2.66, Se 2.75, Se 2.77, Se 2.80", "guest_moves_Å": 3.3, "film's_largest_move_Å": 2.3, "lesser_sites_passed": 11}, {"top_eV": 1.46, "top_is": "the highest point of a pull or a band, as no saddle converged", "neighbours_at_the_top_Å": "Se 2.56, Se 2.62, Se 2.63, Se 2.72, Se 2.83, Se 3.02", "next_site_eV": 0.38, "neighbours_there_Å": "Se 2.65, Se 2.65, Se 2.66, Se 2.72, Se 2.73, Se 2.81", "guest_moves_Å": 0.3, "film's_largest_move_Å": 2.4, "lesser_sites_passed": 2}, {"top_eV": 1.77, "top_is": "the highest point of a pull or a band, as no saddle converged", "neighbours_at_the_top_Å": "Se 2.59, Se 2.65, Se 2.75, Se 2.81, As 2.88, Se 2.89", "next_site_eV": 0.42, "neighbours_there_Å": "Se 2.60, Se 2.66, Se 2.69, Se 2.69, Se 2.81, As 3.11, Se 3.25", "guest_moves_Å": 6.2, "film's_largest_move_Å": 2.4, "lesser_sites_passed": 7}, {"top_eV": 1.29, "neighbours_at_the_top_Å": "Se 2.60, Se 2.64, Se 2.66, Se 2.88, Se 2.92, Se 2.99, Se 3.40", "next_site_eV": 0.79, "neighbours_there_Å": "Se 2.63, Se 2.68, Se 2.69, Se 2.80, Se 2.80, Se 2.83, As 3.22", "guest_moves_Å": 1.4, "film's_largest_move_Å": 1.8, "lesser_sites_passed": 1}], "film's_bonds_changed_at_the_end": {"broken": {"As–Se": 10}, "made": {"As–Se": 10}}, "lasting_change_in_the_film_eV": -0.49}}}, "doubts": ["Some of these results are doubtful; see the notes after them."], "notes_on_the_results": {"doubts": ["The highest top in cell 1 is the highest point of a pull or a band, as no saddle converged, so it's rough.", "At the lowest site in cell 1, the guest binds to or undoes a flaw of the cell's own (As with 4 bonds, Se with 3 bonds), which may hold some of the charge, and may be rarer in a real film.", "At the lowest site in cell 2, the guest binds to or undoes a flaw of the cell's own (Se with 1 bonds, Se with 3 bonds), which may hold some of the charge, and may be rarer in a real film.", "The search in cell 2 was still finding lower chains or sites near its end."]}, "run_times": ["further relaxations at one charge, in r²SCAN at the searches' cutoff, in our DFT code, 2 runs (106 atoms): 143 s each on one H100.", "a stretch of the search for hops, in r²SCAN at the searches' cutoff, in our DFT code, 7 runs (106 atoms): 338 to 1,967 s each on one H100.", "searches for saddles and their ends with a learned potential, and not DFT, 4 runs (106 atoms): 261 to 449 s each on one shared H100.", "relaxations of the film with the guest taken out, in r²SCAN at the searches' cutoff, in our DFT code, 3 runs (105 atoms): 588 to 954 s each on 4 vCPUs (AMD EPYC 9755).", "single points in r²SCAN, with the search for lower states, in our DFT code, 9 runs (105 to 106 atoms): 482 to 6,815 s each on 8 vCPUs (AMD EPYC 9755).", "single points in r²SCAN, then r²SCAN+rVV10, then PBEsol, with the search for lower states, in our DFT code, 5 runs (106 atoms): 604 to 832 s each on 8 vCPUs (AMD EPYC 9755).", "single points in HSE06, then DD-PBE0, with the search for lower states, in our DFT code, 5 runs (106 atoms): 48 to 50 s each on one H100.", "bands that could complete a lower chain, in r²SCAN at the searches' cutoff, in our DFT code, 2 runs (106 atoms): 16 to 21 s each on one H100."]}